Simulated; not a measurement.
{"formula": "YIn(BO3)2", "space_group": "R-3", "property": "infrared spectrum", "method": {"name": "r²SCAN, from the harmonic vibrations at Γ and the Born charges", "program": "dft", "known_error": "In our tests of r²SCAN on 200 measured infrared and Raman lines of 41 crystals, half of the frequencies were within 1.6% and nine in ten within 7%, soft ones worst, but no intensity was compared with a measurement."}, "notes": ["By symmetry, the optical modes are 4Ag + 4Eg, seen in Raman spectra alone; and 5Au + 5Eu, seen in infrared spectra alone.", "Only a few kinds of bond are examined in naming a mode's motion, so it may also stretch others.", "The lines are at their harmonic, transverse frequencies. Stability away from Γ wasn't calculated. Intensities are areas, averaged over directions and for a mole of the formula as it's written. A relative one has the largest as 100, and is null where symmetry forbids the line. Brackets give the direction of the field that is absorbed. Only the main shares of the kinetic energy are given.", "The remaining notes are on the crystal's structure and ground state.", "The gap in r²SCAN is typically 20 to 30% too narrow, by our tests."], "values": {"infrared_active_lines": 10, "strongest_line_cm-1": 1228, "its_intensity_km_per_mol": 5508, "total_intensity_km_per_mol": 8666, "highest_polar_longitudinal_frequency_cm-1": 1379, "lines": [{"frequency_cm-1": 132, "symmetry": "Eu (⊥ c)", "relative_intensity": 5, "raman_active": false, "kinetic_energy": "O 43%, Y 38%, In 17%"}, {"frequency_cm-1": 166, "symmetry": "Au (∥ c)", "relative_intensity": 6, "raman_active": false, "kinetic_energy": "O 72%"}, {"frequency_cm-1": 205, "symmetry": "Eu (⊥ c)", "relative_intensity": 6, "raman_active": false, "kinetic_energy": "O 39%, In 35%, Y 25%"}, {"frequency_cm-1": 214, "symmetry": "Eg", "relative_intensity": null, "raman_active": true, "kinetic_energy": "O 89%", "motion": "shifts BO₃ groups"}, {"frequency_cm-1": 247, "symmetry": "Au (∥ c)", "relative_intensity": 0, "raman_active": false, "kinetic_energy": "Y 51%, In 48%"}, {"frequency_cm-1": 267, "symmetry": "Ag", "relative_intensity": null, "raman_active": true, "kinetic_energy": "O 88%"}, {"frequency_cm-1": 334, "symmetry": "Eu (⊥ c)", "relative_intensity": 20, "raman_active": false, "kinetic_energy": "O 72%", "motion": "stretches Y–O and In–O"}, {"frequency_cm-1": 363, "symmetry": "Eg", "relative_intensity": null, "raman_active": true, "kinetic_energy": "O 95%", "motion": "turns BO₃ groups"}, {"frequency_cm-1": 370, "symmetry": "Au (∥ c)", "relative_intensity": 8, "raman_active": false, "kinetic_energy": "O 75%", "motion": "turns BO₃ groups"}, {"frequency_cm-1": 463, "symmetry": "Ag", "relative_intensity": null, "raman_active": true, "kinetic_energy": "O 77%, B 23%", "motion": "stretches Y–O and In–O"}, {"frequency_cm-1": 631, "symmetry": "Eg", "relative_intensity": null, "raman_active": true, "kinetic_energy": "O 93%", "motion": "bends BO₃ groups"}, {"frequency_cm-1": 636, "symmetry": "Eu (⊥ c)", "relative_intensity": 4, "raman_active": false, "kinetic_energy": "O 91%", "motion": "bends BO₃ groups"}, {"frequency_cm-1": 725, "symmetry": "Au (∥ c)", "relative_intensity": 9, "raman_active": false, "kinetic_energy": "B 77%, O 23%", "motion": "bends BO₃ groups"}, {"frequency_cm-1": 750, "symmetry": "Ag", "relative_intensity": null, "raman_active": true, "kinetic_energy": "B 65%, O 35%", "motion": "bends BO₃ groups"}, {"frequency_cm-1": 937, "symmetry": "Ag", "relative_intensity": null, "raman_active": true, "kinetic_energy": "O 100%", "motion": "stretches B–O symmetrically"}, {"frequency_cm-1": 938, "symmetry": "Au (∥ c)", "relative_intensity": 0, "raman_active": false, "kinetic_energy": "O 100%", "motion": "stretches B–O symmetrically"}, {"frequency_cm-1": 1228, "symmetry": "Eu (⊥ c)", "relative_intensity": 100, "raman_active": false, "kinetic_energy": "B 75%, O 25%", "motion": "stretches B–O antisymmetrically"}, {"frequency_cm-1": 1237, "symmetry": "Eg", "relative_intensity": null, "raman_active": true, "kinetic_energy": "B 76%, O 24%", "motion": "stretches B–O antisymmetrically"}]}, "structure": {"cell": {"a": 4.903, "c": 16.107}, "sites": [["Y", "3a", 0, 0, 0], ["In", "3b", 0, 0, 0.5], ["B", "6c", 0, 0, 0.245], ["O", "18f", 0.0096, 0.2855, 0.2469]], "relaxed_in": "r²SCAN", "starting_structure": "a calculated one, made by putting other elements into a structure from the Materials Project or the Crystallography Open Database and relaxing it with the learned potential PET-OMat"}, "ground_state": {"method": "r²SCAN", "program": "dft", "energy_above_hull_meV_per_atom": 15, "magnetic_order": "none"}, "notes_on_the_results": {"notes": ["The Born charges, as means over directions and each element's atoms, are 3.96 for Y, 3.45 for In, 2.18 for B and −1.96 for O. A line's dipole needn't follow from the mean Born charges, since their principal values run from 0.68 to 2.93 for B and from −2.69 to −1.15 for O."]}, "run_times": {"this_property": ["r²SCAN DFPT Γ-point phonons, permittivity and Born charges with their ground state (10 atoms, 98 k-points, further k-points of its own for the field's response): 14 s on 16 vCPUs (AMD EPYC)."]}}